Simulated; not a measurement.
{"formula": "RbGaPo2", "space_group": "I4/mcm", "property": "relaxed structure and formation energy", "method": {"name": "r²SCAN+rVV10", "program": "our DFT code", "known_error": "On compounds with a large volume per atom in our tests, it missed measured formation enthalpies by 0.06 eV per atom and volumes by 1.7% on average."}, "notes": ["A learned potential took the relaxation's first steps, and DFT finished it. No distortion of lower symmetry was looked for, except any that an order of spins or orbitals brings, so the crystal may be unstable against one.", "The values with spin–orbit coupling rest on a further run, with no atom moved. All the others leave it out. In our tests on six compounds, our DFT code and VASP differed by 0.01 eV per atom on average in the coupling's effect on the formation energy.", "The hull is built from a list of measured and predicted phases of these elements, in the same method. Most of those were relaxed by a learned potential and then loosely by DFT, which in a few left the potential's cell as it was.", "Without spin–orbit coupling, which lowers free atoms of Tl, Pb, Bi and Po, the cohesive energy is too high.", "The density takes Po's mass number as 209.", "Nearly all the compounds of Po from which the hull is built are copies of like elements' compounds, so a missing competing phase is likelier than usual.", "Polonium has no stable isotope, so this crystal is radioactive.", "Its two gaps alone don't show whether spin–orbit coupling has inverted the bands.", "Without spin–orbit coupling, the gap in r²SCAN+rVV10 of a compound of Pb, Bi or Po can be far wider than the real one, as it is in PbTe and Bi₂Te₃.", "With spin–orbit coupling a gap in r²SCAN+rVV10 is usually too narrow, unless the bands are inverted, so it needn't be nearer the real one than the gap without."], "caution": "Some of these results are doubtful; see the notes after them.", "structure": {"cell": {"a": 8.926, "c": 7.195}, "sites": [["Rb", "4a", 0, 0, 0.25], ["Ga", "4b", 0, 0.5, 0.25], ["Po", "8h", 0.1652, 0.6652, 0]], "relaxed_in": "r²SCAN+rVV10", "before_relaxation": {"source": "a guess, made by putting other elements into another crystal's structure, with its cell estimated from like compounds, by learned potentials and a fit to DFT's volumes", "space_group": "I4/mcm", "cell": {"a": 9.071, "c": 7.225}, "sites": [["Rb", "4a", 0, 0, 0.25], ["Ga", "4b", 0, 0.5, 0.25], ["Po", "8h", 0.1621, 0.6621, 0]]}}, "values": {"formation_energy_eV_per_atom": -0.649, "energy_above_hull_meV_per_atom": 0, "cohesive_energy_eV_per_atom": 2.84, "band_gap_eV": 0.68, "gap_is_direct": false, "least_direct_gap_eV": 0.97, "density_g_per_cm3": 6.64, "volume_Å3_per_atom": 35.83, "magnetic_order": "none", "formation_energy_with_spin_orbit_eV_per_atom": -0.577, "band_gap_with_spin_orbit_eV": 0.08, "least_direct_gap_with_spin_orbit_eV": 0.98, "dimensions_of_bonding": 3, "is_polar": false, "nearest_neighbours_Å": {"Ga–Po": 2.75, "Rb–Rb": 3.6}, "neighbours": {"Rb": "2 Rb at 3.60 Å and 8 Po at 3.79 Å", "Ga": "4 Po at 2.75 Å [tetrahedron, angles 98 to 115°]", "Po": "2 Ga at 2.75 Å (82° apart) and 4 Rb at 3.79 Å"}, "shortest_distances_of_other_pairs_Å": {"Ga–Ga": 3.6}, "lowest_mixture_of_other_formulas": [{"formula": "Rb3GaPo3", "space_group": "P2_1/c", "share_of_atoms": 0.438, "formation_energy_eV_per_atom": -0.874, "structure_is_by_analogy": true}, {"formula": "RbGaPo3", "space_group": "P2_1/c", "share_of_atoms": 0.312, "formation_energy_eV_per_atom": -0.494, "structure_is_by_analogy": true}, {"formula": "GaPo", "space_group": "C2/m", "share_of_atoms": 0.25, "formation_energy_eV_per_atom": -0.25, "structure_is_by_analogy": true}], "energy_above_that_mixture_meV_per_atom": -50}, "notes_on_the_results": {"notes": ["With a gap as narrow as this crystal's, r²SCAN+rVV10 can put the wrong valley lowest, as it does in Ge.", "The formation energy is relative to bcc Rb, α-Ga and simple cubic Po.", "Another structure of this formula, one built by analogy with a form of RbGaTe₂, in space group C2/c, lies 13 meV per atom above the crystal.", "The relaxed crystal is itself among the listed phases, one built by analogy with a form of RbInTe₂.", "No moments survive from a start with parallel spins.", "The band gap is indirect, from a point near k = (0.22, 0.22, 0) to the zone-boundary point k = (1, 0, 0). The least direct gap lies at the zone-boundary point k = (1, 0, 0). Here k is in the reciprocal axes of the conventional cell."]}, "run_times": {"relaxation_and_ground_state": ["The learned potential PET-MAD, first guess at the structure, which DFT may not use (8 atoms): 15 s on 4 vCPUs (AMD EPYC).", "Our DFT code, r²SCAN+rVV10 single point, 2 runs (8 atoms): 16 s (45 k-points) and 43 s (32 k-points, spin-polarised) on 4 vCPUs (Intel Xeon).", "Our DFT code, r²SCAN+rVV10 relaxation (8 atoms, 4×4×4 k-mesh, 13 steps): 1.8 min on 4 vCPUs (AMD EPYC).", "Our DFT code, r²SCAN+rVV10 relaxation (8 atoms, 192 k-points, 3 steps): 18 s on 16 vCPUs (Intel Xeon).", "Our DFT code, r²SCAN+rVV10 single point with band energies, 2 runs (8 atoms, 96 k-points): 12 s (bands at 10 k-points) and 17 s (bands at 51 k-points) on 4 vCPUs (AMD EPYC).", "Our DFT code, r²SCAN+rVV10+SOC single point with band energies, 2 runs (8 atoms, 45 k-points): 45 s (bands at 9 k-points) and 3.6 min (with a search for the band edges over many further k-points) on 16 vCPUs (Intel Xeon).", "Together these used 89 vCPU-minutes."]}}